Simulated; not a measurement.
{"formula": "V5Si", "space_group": "Cmmm", "property": "barrier to an atom's migration", "of": {"atom": "V", "mechanism": "vacancy", "path": "the easiest"}, "method": {"name": "r²SCAN in a supercell, on paths from nudged elastic bands in the learned potential PET-OMat", "program": "The DFT code, with UPET 0.3.1 and ASE 3.30 for the paths", "known_error": "For vacancies in eight pure metals in our tests, plain r²SCAN missed measured barriers by 0.12 eV on average."}, "notes": ["The barrier is the least energy, above the lowest form of one isolated vacancy, at which the hops that were found join into an endless path. The energy to make the vacancy, its binding to other defects, and zero-point motion are left out.", "The supercell has 96 atoms and repeats every 10.3 Å, with the crystal's lattice held. The vacancy is neutral, since the crystal is a metal.", "The potential's own figures come from structures that the learned potential PET-OMat relaxed and DFT didn't. The potential was trained on PBE.", "For such a defect a potential can be much farther from DFT than for a simple ion in a salt. PET-OMat takes no spins as input, and learned mostly from parallel ones.", "An element's sites are numbered in the order in which the structure lists them.", "The search follows a limited number of forms and hops, and can miss a lower path.", "Fixed settings of the search for hops, unless a run says otherwise: BFGS relaxes the defect's forms to 0.015 eV/Å or for 150 steps, whichever comes first. Each hop is first relaxed halfway along, in up to 5 of the roomiest ways past the atoms in between. Only hops that may bear on a barrier, and a few more, get a band, by one of those ways. Another way gets one only if its middle lies below that band's top, so a lower way can be missed. A band starts with 5 to 9 images between its ends, and has springs of 1 eV/Å² and the improved tangent. FIRE moves it to 0.3 eV/Å or for 25 steps, and then, with its top image climbing and looser limits for the others, to 0.04 eV/Å or for 80 steps. A band that passes a resting place is split there. A top image that hasn't settled is then moved on its own, by BFGS. A hop is given up if its ends relax to other places, if over 0.12 eV/Å is left on its top image, or if an atom jumps over 2.2 Å between images. In a larger cell BFGS relaxes each form and saddle to 0.01 eV/Å or for 110 steps, with a saddle kept from moving along its unstable mode, or along its band if none is found. It counts as lost there if its fastest atom's distance to one of its 4 nearest neighbours changes by over 0.3 Å. Any band still running 120 minutes into the search is stopped, and so is any relaxation at 180 minutes.", "Fixed settings of the denser bands in PET-OMat: up to 12 hops that still have no saddle, and may decide the easiest path or the barrier that was asked for, get such bands from two starts, and keep the lower. Those have 7 to 35 images between their ends, whatever number the run has set, and springs of 5 eV/Å². FIRE moves them whole for up to 250 steps, and only then do their top images climb, by BFGS. They are given up 220 minutes into the search, and in this potential the search's other two limits on time are 180 minutes longer than usual.", "Fixed settings of DFT's correction of a hop: it takes up to 10 quasi-Newton steps, which start from the potential's force constants and move no atom over 0.2 Å. They end once the next is predicted to change the energy by under 0.02 eV, or 0.06 after the last that is allowed, and that change is added. A saddle whose first forces reach 0.15 eV/Å (rms) is also tested by a step off it, if any step is left."], "caution": "Some of these results are doubtful; see the notes after them.", "structure": {"cell": {"a": 4.076, "b": 12.319, "c": 3.12}, "sites": [["V", "2a", 0, 0, 0], ["V", "4i", 0, 0.3305, 0], ["V", "4j", 0, 0.1595, 0.5], ["Si", "2c", 0.5, 0, 0.5]], "relaxed_in": "r²SCAN", "starting_structure": "a calculated one from the Alexandria database"}, "values": {"barrier_eV": 1.04, "path_crosses_the_crystal": "along c", "hops_calculated_in_DFT": [{"between": "V1 and V3", "length_Å": 2.51, "direction": "in the bc plane", "saddle_above_the_lowest_form_eV": 1.04}], "energy_above_the_lowest_form_eV": {"V1": 0.0, "V3": 0.33}, "neighbours_of_the_moving_atom": {"at_the_limiting_saddle": "4 V at 2.48 to 2.54 Å and 2 Si at 2.55 Å", "nearest_other_atom_there": "V at 2.97 Å", "nearest_V_there_had_they_not_moved": "2.39 to 2.57 Å", "nearest_V_when_it_is_on_its_lattice_site": "8 at 2.51 to 2.62 Å"}, "by_the_learned_potential_alone": {"barrier_without_size_correction_eV": 0.89, "energies_along_the_limiting_hop_without_size_correction_eV": [0.0, 0.4, 0.89, 0.79, 0.53, 0.27, 0.12], "limiting_hop_bows_by_Å": 0.0}}, "ground_state": {"method": "r²SCAN", "program": "dft", "energy_above_hull_meV_per_atom": 69, "magnetic_order": "antiferromagnetic", "kind_of_order_is_decided_in_this_method": false}, "notes_on_the_results": {"notes": ["As the potential relaxes it in this supercell, without DFT, the vacancy is lowest at V1. It is 0.12 eV higher at V3 and 0.89 eV higher at V2.", "For the vacancy, DFT's energy is that of a structure which the potential relaxed and DFT didn't, since DFT's forces on it were already small. Only hops between V's own sites were tried, though in an alloy a path through another element's may be lower.", "The barrier isn't corrected for the strain between the defect and its periodic copies, which is often worth 0.1 eV. The potential's correction, from a cell of 288 atoms (16.0 Å), wasn't applied, since the potential misses r²SCAN's energy for a form or saddle here by over 0.2 eV. The potential's own barrier is about the same in both cells, at 0.89 and 0.88 eV.", "The supercell's net moment is 1.3 μB with the vacancy at rest, and 0.1 at the saddle, where the moving V has 0.9. Each was started from one pattern of spins, and other states of the spins or orbitals, which weren't searched, could shift the barrier. Hops that differ only in the spins of their two sites count as one, so another of them may be lower.", "On the potential's vacancy and saddle, r²SCAN found forces of 0.06 eV/Å (rms). Relaxing the saddle in r²SCAN moved atoms by up to 0.02 Å. That took 1 step for the saddle.", "Of 9 candidate hops, the potential has a finished band for 4. With no correction for the cell's size, it has the limiting hop's top at 0.89 eV. The lowest hops that this calculation left to the potential are one from V3 to V2, of 2.57 Å along ⟨101⟩, with its top at 1.36 eV; one from V3 to V2, of 2.62 Å in the bc plane, at 1.48 eV; one from V3 to V3, of 3.02 Å in the ab plane, at 2.08 eV. Those with no finished band include one from V1 to V1, of 3.12 Å along c, whose roughly relaxed middle lies at 2.23 eV.", "By the potential alone, on structures that it relaxed and with its size corrections, joining hops into one network in the ac plane takes 0.48 eV more than its own easiest path.", "Joining hops into one network in all three directions takes 1.73 eV, by a calculation that rests partly on structures which only the potential relaxed.", "In the supercell the potential has 0.89 eV for the saddle that limits its own easiest path, and on the same structures, with no atom moved, a second potential, MACE-MPA-0, has 0.96 eV.", "The remaining notes are on the crystal's structure and ground state.", "The magnetic order is undecided, since the lowest states are too close to rank with confidence. Only some starts reach its moments, and DFT often gives such a metal moments that the real one lacks, so this one's may not be real."]}, "run_times": {"this_property": ["The learned potential PET-OMat, relaxations and nudged elastic bands for a vacancy's hops, then single points of the smaller cell in MACE-MPA-0 (95 atoms, at least 4 paths, minima and saddles relaxed again with 287 atoms): 2.9 min on 16 vCPUs (Intel Xeon).", "The learned potential PET-OMat, finite-difference Hessian to precondition DFT's steps, 3 runs (95 atoms): 84 to 86 s each on 4 vCPUs (AMD EPYC), summing to 4.2 min.", "r²SCAN single point, 5 runs (95 atoms, 48 k-points, spin-polarised): 3.3 to 7.8 min each on 16 vCPUs (AMD EPYC), summing to 30 min.", "Together these used 9.0 vCPU-hours."]}}